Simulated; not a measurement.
{"formula": "K2PuPd3H12", "space_group": "R-3m", "property": "Bader charges", "method": {"name": "r²SCAN, with Bader's analysis of the density", "program": "our DFT code", "known_error": "In our tests on over 100 crystals, our DFT code's and VASP's mean charges of an element differed by 0.01 e in the median, and by about 0.3 e at most, in perchlorates, where our DFT code's match a calculation with all the electrons."}, "notes": ["Sites are numbered by element in the order of the structure's list, and are given only where an element's atoms differ by 0.05 e or more.", "A Bader charge is not an oxidation state: in a salt it's usually smaller, and in an alloy it also counts how the atoms share the space.", "Our own script averages the atoms' charges, and gives any maximum of the density on a bond between two like atoms of a non-metal or metalloid to those atoms.", "Electrons between the atoms, as in an electride, count as an atom's unless the density has a maximum there.", "The values leave out spin–orbit coupling.", "The remaining notes are on the crystal's structure and ground state.", "A partly filled 5f shell has several states in r²SCAN, and a calculation can end in one that is up to 0.1 eV per atom above the lowest, with another gap and another ranking of the magnetic orders. In our tests, r²SCAN's volumes for metals with moments on plutonium ran from 6% too small to 10% too large.", "The ground state's moments on plutonium are the spins alone, without the orbital moments that spin–orbit coupling brings. The real moments on plutonium, and their order, may be quite different, and in many such metals they vanish.", "DFT can miss strong correlation in the 5f bands of plutonium, so the real states at the Fermi level may be quite different.", "r²SCAN can give a metal moments that are too large, or that the real one lacks, and can choose the wrong order."], "caution": "The crystal's structure or ground state is in some doubt; see the notes after the results.", "values": {"mean_charges_e": {"K": 0.83, "Pu": 1.78, "Pd": 0.08, "H": -0.31}, "charges_of_unlike_sites_e": {"H1": -0.23, "H2": -0.38}, "mean_basin_volumes_Å3": {"K": 20.8, "Pu": 19.6, "Pd": 19.2, "H": 7.4}}, "structure": {"cell": {"a": 6.997, "c": 14.681}, "sites": [["K", "6c", 0, 0, 0.39], ["Pu", "3a", 0, 0, 0], ["Pd", "9d", 0.5, 0, 0.5], ["H", "18h", 0.1165, 0.8835, 0.1538], ["H", "18h", 0.1557, 0.8443, 0.721]], "relaxed_in": "r²SCAN", "starting_structure": "a calculated one from the Alexandria database"}, "ground_state": {"method": "r²SCAN", "program": "our DFT code", "energy_above_hull_meV_per_atom": 45, "magnetic_order": "ferromagnetic", "kind_of_order_is_decided_in_this_method": false}, "notes_on_the_results": {"notes": ["The remaining notes are on the crystal's structure and ground state.", "The magnetic order is undecided, since an order that lay near or below parallel spins in rougher runs has no final run on this structure.", "A distortion to a lower symmetry strains the crystal by up to 0.6% and shifts atoms by up to 0.04 Å, which is averaged out in the structure that is given."]}, "run_times": {"this_property": ["Our DFT code, r²SCAN single point with Bader charges (36 atoms, 240 k-points, spin-polarised): 6.8 min on 16 vCPUs (Intel Xeon)."]}}